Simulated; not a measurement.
{"formula": "SbAsO3", "space_group": "P2_1/c", "property": "core-level shift in X-ray photoemission", "of": {"line": "O 1s", "reference": "IrO₂, in space group 136"}, "method": {"name": "r²SCAN without spin–orbit coupling, with a core electron taken out of one atom in a supercell of 80 atoms, and the valence electrons relaxed (ΔSCF). Our own script subtracts the reference crystal's result", "program": "VASP 6.6.1, with our DFT code and pydefect 0.10.1 for a charged supercell's images", "known_error": "In our tests on 16 lines of oxides with a gap, 11 shifts were 0.4 to 1.5 eV above the measured ones, by 1.1 on average, and the others, which were Ti's and those of the narrow-gap Bi₂O₂Se, were up to 0.8 below them."}, "notes": ["The hole leaves the supercell charged. The screening part includes a correction of +0.43 eV for its periodic images, with the electrons' permittivity of 4.0 to 4.6 that our DFT code gives in r²SCAN.", "Counted from the valence band's top, as the known error's measurements of such crystals are too, a shift tells as much of that top as of the atom's charge. Counted from the Fermi level, as most spectra are, the line would lie higher by up to that top's real distance from the conduction band. The top is r²SCAN's, whose error differs between kinds of state, so a small shift between two crystals with unlike tops may be the functional's.", "The sites of O are numbered as the structure lists them, and a value without a site is the mean over its atoms.", "A positive shift is a higher binding energy than the reference's. The initial-state part is from the level's depth in the ground state, and the screening part is positive where the hole is screened less well than in the reference. Satellites, vibrations and surfaces are left out.", "The level's depth is from the crystal's own cell, and the screening part from two runs of the supercell with the same settings, with the hole and without. There the hole's atom is a species of its own, and the others may have softer PAW files.", "The reference was calculated at its measured structure.", "The remaining notes are on the crystal's structure and ground state.", "The gap in r²SCAN+rVV10 is typically 20 to 30% too narrow, by our tests."], "structure": {"cell": {"a": 4.553, "b": 13, "c": 6.735, "beta": 127.26}, "sites": [["Sb", "4e", 0.1846, 0.1444, 0.1772], ["As", "4e", 0.2801, 0.094, 0.7442], ["O", "4e", 0.0162, 0.5935, 0.6658], ["O", "4e", 0.1369, 0.2102, 0.5687], ["O", "4e", 0.3452, 0.6396, 0.4526]], "relaxed_in": "r²SCAN+rVV10", "starting_structure": "a measured one from the Crystallography Open Database"}, "values": {"binding_energy_from_the_valence_band_top_eV": 529.0, "binding_energy_shift_eV": -1.0, "initial_state_part_eV": -2.45, "screening_part_eV": 1.44, "binding_energy_from_the_valence_band_top_by_site_eV": {"O1": 528.96, "O2": 529.04, "O3": 529.0}, "binding_energy_shift_by_site_eV": {"O1": -1.04, "O2": -0.96, "O3": -1.0}, "initial_state_part_by_site_eV": {"O1": -2.51, "O2": -2.4, "O3": -2.43}, "screening_part_by_site_eV": {"O1": 1.46, "O2": 1.44, "O3": 1.43}, "counted_from": "the valence band's top", "reference_counted_from": "the Fermi level"}, "ground_state": {"method": "r²SCAN+rVV10", "program": "our DFT code", "energy_above_hull_meV_per_atom": 0, "magnetic_order": "none"}, "run_times": {"this_property": ["Our DFT code, r²SCAN DFPT permittivity and Born charges with their ground state (20 atoms, 30 k-points, further k-points of its own for the field's response): 19 s on 16 vCPUs (AMD EPYC).", "pydefect, image-charge correction: 3 s on 4 vCPUs (AMD EPYC).", "Its runs, timed or not, include those on its reference."]}}